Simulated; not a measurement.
{"formula": "CaSb10O10S6", "space_group": "C2/c", "property": "point defect", "of": {"defect": "Sn on Sb's site", "site": ["Sb", "8f", 0.2261, 0.4095, 0.1324]}, "method": {"name": "HSE06 supercell at one k-point, with the atoms held where r²SCAN left them after a search in PBEsol, and corrected for its size", "program": "VASP 6.6.1, with our DFT code for the band gap and the permittivities, and pydefect 0.10.1 for the correction"}, "notes": ["Only the nearest neighbours are listed, so longer bonds may be left out.", "The remaining notes are on the crystal's structure and ground state.", "The gap in r²SCAN is typically 20 to 30% too narrow, by our tests."], "caution": "Some of these results are doubtful; see the notes after them.", "values": {"host_band_gap_eV": 2.5, "stable_charges": [1, -1], "transition_levels": [{"charges": "+1/-1", "above_valence_band_eV": 0.93, "below_conduction_band_eV": 1.58}]}, "structure": {"cell": {"a": 25.599, "b": 5.721, "c": 17.142, "beta": 117.58}, "sites": [["Ca", "4e", 0, 0.0513, 0.25], ["Sb", "8f", 0.0484, 0.4932, 0.9096], ["Sb", "8f", 0.0601, 0.056, 0.0836], ["Sb", "8f", 0.097, 0.3885, 0.7501], ["Sb", "8f", 0.1638, 0.1131, 0.4503], ["Sb", "8f", 0.2261, 0.4095, 0.1324], ["O", "8f", 0.0242, 0.1698, 0.4815], ["O", "8f", 0.0298, 0.3844, 0.1796], ["O", "8f", 0.0438, 0.1439, 0.6637], ["O", "8f", 0.0615, 0.2808, 0.8251], ["O", "8f", 0.0824, 0.2451, 0.3717], ["S", "8f", 0.1723, 0.0722, 0.3119], ["S", "8f", 0.1751, 0.2533, 0.6417], ["S", "8f", 0.2043, 0.4836, 0.9742]], "relaxed_in": "r²SCAN", "starting_structure": "a measured one from the Crystallography Open Database"}, "ground_state": {"method": "r²SCAN", "program": "our DFT code", "energy_above_hull_meV_per_atom": 0, "magnetic_order": "none"}, "notes_on_the_results": {"notes": ["The perfect crystal gains by a distortion that a defect or a carrier set off in another calculation, so it is probably unstable at 0 K, and these numbers are for the undistorted form.", "Charges from +1 to −1 were calculated, in a supercell of 108 atoms whose images lie 11.4 Å apart. There, at one mean-value k-point, away from Γ, VASP relaxed eleven defect structures with PBEsol, and then, with r²SCAN, the best at each charge that the defect held. A relaxation stops, often at its first step in the second functional, once it is predicted to gain under 4 meV more in the first or 8 meV in the second, and that gain is counted. One that runs out of steps may have up to 50 meV left. The size correction (after Kumagai and Oba) uses a static permittivity taken as 15 to 26 by axis. In our DFT code's perturbation theory with r²SCAN a polar vibration is too near zero in frequency to fix the permittivity, and that vibration is taken as real and very soft. Of three sites it is on the one that is lowest at a charge of −1, by 0.04 and 0.23 eV in PBEsol. Its other charges were started only there, and on another site its levels may differ. Of the five sites that Sb has, only three were calculated.", "VASP then ran HSE06 on four of the defect's structures and on the perfect cell, with the atoms held. Those are the states that were stable in r²SCAN or might become so, and the hybrid hasn't tested any other charge. The valence-band top is the perfect cell's highest level, moved by r²SCAN's step from its k-point to the true top, and the gap of 2.5 eV is HSE06's by our DFT code. These values leave out spin–orbit coupling, which narrows the ground state's gap by 0.04 eV.", "As the Fermi level rises through the gap, the defect's charge goes from +1 to −1. (+1/−1) lies 0.93 eV above the valence-band top and 1.58 eV below the conduction-band bottom. It takes more than one electron at once (negative U), and there the charge 0 lies 0.23 eV higher.", "Counting from the valence-band top, the study from r²SCAN's energies, in the same gap, has (+1/−1) at 0.84 eV.", "At a charge of −1, it has 3 S at 2.55 to 2.64 Å, where Sb had 3 S at 2.38 to 2.54 Å. At a charge of +1, it has 4 S at 2.33 to 2.49 Å, where Sb had 3 S at 2.38 to 2.54 Å, and lies 0.6 Å off the site, and one S atom has moved 1.1 Å towards the defect's site.", "HSE06 often makes so wide a gap too narrow, by a few tenths of an eV or, in the widest, by over 2 eV, so levels may lie further from one edge or both than is given, and one just inside the true gap may be missed."], "on_the_method": {"known_error": "Twenty donors' levels were 0.13 eV from measured ones on average, but the eight deeper than 0.1 eV were 0.3 off and the worst 1.2."}}, "run_times": {"this_property": ["Our DFT code, HSE06 single point with band energies (54 atoms, 5 k-points, bands at 4 k-points): 12 min on 32 vCPUs (AMD EPYC).", "Our DFT code, r²SCAN single point with band energies (54 atoms, 24 k-points, bands at 4 k-points): 27 s on 16 vCPUs (AMD EPYC).", "Our DFT code, r²SCAN DFPT Γ-point phonons, permittivity and Born charges with their ground state (54 atoms, 24 k-points, further k-points of its own for the field's response): 15 min on 16 vCPUs (AMD EPYC).", "Our DFT code, r²SCAN DFPT Γ-point phonons with their ground state (54 atoms, 60 k-points): 40 min on 16 vCPUs (AMD EPYC).", "pydefect, finite-size charge corrections, 19 runs: 2 to 8 s each on 4 vCPUs, summing to 65 s.", "Its runs, timed or not, include those on the perfect crystal, and the semilocal search for the defect's structures."]}}